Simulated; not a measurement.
{"formula": "Sr3Cu2Sc2O5S2", "space_group": "I4/mmm", "property": "surface energy and band edges", "of": {"face": "(1 0 3)", "termination": "half a plane of Sr, with S at 0.36 Å beneath it as cut"}, "method": {"name": "r²SCAN on a slab, with HSE06 for the band edges that are marked so", "program": "dft", "known_error": "In our tests on ten faces, ionisation energies were on average 0.4 eV off in HSE06 and 0.8 in r²SCAN, and up to 1.1 and 1.7 too low (MgO), and seven faces' affinities 0.3 and 0.4 eV off on average, and up to 0.9 and 1.2; the surface energy is untested."}, "notes": ["The band edges are the crystal's own, and leave out the face's states in the gap.", "The cut leaves half of one plane on each side, and a face that ends in a whole plane can have very different values.", "The cut breaks 13.7 Sr–O (2.53 to 3.03 Å), 6.9 Sr–S (3.21 Å), 3.4 Cu–S (2.42 Å), 3.4 Sc–O (2.05 Å) and 3.4 Sc–S (3.19 Å) bonds per nm², besides 3.4 Cu–Cu (2.88 Å) contacts, for the two new faces together.", "The slab is bare and stoichiometric. A learned potential (PET-OMat) chose its cut and starting positions, from which r²SCAN relaxed it, with its middle held. A reconstruction may have been missed.", "The remaining notes are on the crystal's structure and ground state.", "r²SCAN puts Cu's and Ag's filled d levels too high, so such a compound's gap is typically 0.8 to 1.5 eV too narrow, and can close."], "values": {"surface_energy_J_per_m2": 0.86, "ionisation_energy_eV": 3.56, "electron_affinity_eV": 1.3, "ionisation_energy_hse06_eV": 4.15, "electron_affinity_hse06_eV": 1.06, "gap_at_face_eV": 1.99, "empty_surface_states_below_conduction_bottom_eV": 0.26, "tensile_surface_stress_averaged_over_directions_N_per_m": 1.1, "outer_atoms_move_out_from_slab_middle_A": {"Sr": -0.49}}, "structure": {"cell": {"a": 4.068, "c": 25.936}, "sites": [["Sr", "2a", 0, 0, 0], ["Sr", "4e", 0, 0, 0.1445], ["Cu", "4d", 0, 0.5, 0.25], ["Sc", "4e", 0, 0, 0.4237], ["O", "2b", 0, 0, 0.5], ["O", "8g", 0, 0.5, 0.0864], ["S", "4e", 0, 0, 0.3009]], "relaxed_in": "r²SCAN", "starting_structure": "a measured one from the Crystallography Open Database", "slab": {"atoms": 140, "thickness_A": 18.4, "surface_cell": {"a": 8.14, "b": 14.48, "gamma": 98.1}}}, "ground_state": {"method": "r²SCAN", "program": "dft", "energy_above_hull_meV_per_atom": 46, "magnetic_order": "none"}, "notes_on_the_results": {"notes": ["Another cut of this face gives 0.88 J/m², as the mean of its two sides."]}, "run_times": {"this_property": ["The learned potential PET-OMat, first guess at the structure, which DFT may not use (14 atoms): 10 s on 4 vCPUs (AMD EPYC).", "The learned potential PET-OMat, screening and relaxations of candidate slabs, 3 runs (at most 128 atoms): from 2.5 min (1 face) to 7.7 min (14 faces) on 16 vCPUs, summing to 13 min.", "r²SCAN relaxation in a fixed cell (28 atoms, 9 k-points, cell with vacuum, 5 steps): 51 s on 4 vCPUs (Intel Xeon Platinum 8375C).", "r²SCAN relaxation in a fixed cell (84 atoms, 4 k-points, cell with vacuum, 7 steps): 7 s on one H100 GPU.", "r²SCAN single point, 4 runs: from 27 s (28 atoms, 32 k-points) to 44 s (28 atoms, 16 k-points, cell with vacuum) on 4 vCPUs, summing to 2.3 min.", "r²SCAN single point (84 atoms, 6 k-points, cell with vacuum): 48 s on 16 vCPUs (AMD EPYC).", "r²SCAN relaxation in a fixed cell, 8 runs (cell with vacuum): from 14 s (56 atoms, 9 k-points, 6 steps) to 8.1 min (140 atoms, 4 k-points, 7 steps) on 16 vCPUs, summing to 20 min.", "r²SCAN single point, 12 runs (cell with vacuum): from 14 s (42 atoms, 10 k-points) to 2.5 min (140 atoms, 6 k-points) on 16 vCPUs, summing to 11 min.", "r²SCAN single point, 5 runs: from 13 s (14 atoms, 70 k-points) to 47 s (42 atoms, 3 k-points, cell with vacuum) on 4 vCPUs, summing to 2.3 min.", "r²SCAN single point with band energies, 5 runs (cell with vacuum): from 76 s (56 atoms, 16 k-points, bands at 28 k-points) to 5.3 min (140 atoms, 6 k-points, bands at 17 k-points) on 16 vCPUs, summing to 12 min.", "r²SCAN single point with band energies (14 atoms, 49 k-points, bands at 1 k-point): 5 s on 4 vCPUs (AMD EPYC).", "HSE06 single point, 6 runs: from 18 s (14 atoms, 49 k-points) to 3.0 min (84 atoms, 2 k-points, cell with vacuum) on 16 vCPUs, summing to 8.8 min.", "Together these used 18 vCPU-hours and 7 s of an H100.", "These runs were for 5 cuts of its faces together."]}}